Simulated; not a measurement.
{"property": "migration barrier, by several methods", "host": "Y2O3", "host_structure": "bixbyite", "defect": "interstitial Zn", "charge": 2, "unpaired_electrons": 0, "definition": "The highest point of the lowest path that was found on which the guest can travel without end in at least one direction, counted from the defect's lowest form (a form is a relaxed local minimum), at a fixed charge and spin. As for diffusion in equilibrium, the path needn't pass through that form, though a guest that starts there has to get out of it first. The guest may take a host atom's site while that atom stays beside it (within 3.3 Å for the lowest form, unless the path has a lower one, and about 4.7 Å on the way, or 0.3 Å more in the larger cell). It leaves out the energy to form the defect, and any trapping at others. That path is r²SCAN's, for travel in all three dimensions. A rough first look in r²SCAN tried the charges +2 and 0. This one was taken as the lowest of those over part of the gap. It needn't be the stable one at a given Fermi level.", "in_every_method": "The structures are r²SCAN's, in fixed supercells on the host's r²SCAN lattice, and the other methods' values are at those. A method shares the doubts of those that it builds on. There is no zero-point, thermal or spin–orbit term, and the two functionals have no added dispersion term. The values are for supercells with no spin polarisation, and a state with opposite moments on two parts of the defect can be lower. A charged cell has a uniform background, and no correction, which would nearly cancel in a barrier.", "check_against_measurements": "The only measured barriers of interstitials in oxides were of H, Li and He in TiO₂, SnO₂ and In₂O₃. The methods agreed far better with each other than with those. The search can miss a lower form or path, which no later method would mend, and a measured barrier can include trapping or be along a harder direction.", "methods": [{"method": "r²SCAN", "program": "dft", "how": "Plane-wave PAW DFT, on the host's r²SCAN lattice, with the supercell fixed and all atoms free. Forms were relaxed from many starts and joined by climbing-image elastic bands, in r²SCAN at 420 eV, in 80 sites with one mean-value k-point. The search then went on from its low forms and hops in 320 sites with the Γ point. In all it took 67 relaxations and 17 bands in r²SCAN. r²SCAN's barrier is from single points on the deciding structures, at 520 eV with one mean-value k-point. Those runs were made earlier, and aren't among the times below.", "known_error": "It missed 5 measured barriers in oxides by 0.42 eV on average (at worst 1.16 too low).", "barrier_eV": 0.72}, {"method": "HSE06", "program": "dft", "how": "r²SCAN's value, plus the change from r²SCAN to HSE06 in self-consistent single points, in 80 sites at 520 eV with one mean-value k-point.", "known_error": "It missed 5 measured barriers in oxides by 0.44 eV on average (at worst 1.17 too low).", "barrier_eV": 0.81}, {"method": "RPA+ on r²SCAN's orbitals", "program": "dft", "how": "r²SCAN's value, plus the change from r²SCAN to exact exchange with random-phase correlation and a local short-range correction, evaluated once on r²SCAN's orbitals. That is for the whole cell of 80 sites at 500 eV, without the cores' correlation, at the one k-point (½, ½, 0).", "known_error": "It missed 5 measured barriers in oxides by 0.47 eV on average (at worst 1.16 too low). Another k-point moved its change by up to 0.24 eV in a test with a small gap, and by 0.03 or less in four others.", "barrier_eV": 0.72, "each_run_with_its_scf": ["17.4 minutes on 32 vCPUs, with 19 GiB", "16.5 minutes on 32 vCPUs, with 19 GiB"]}, {"method": "RPA+ on HSE06's orbitals", "program": "dft", "how": "HSE06's value, plus the change from HSE06 to exact exchange with random-phase correlation and a local short-range correction, evaluated once on HSE06's orbitals. That is for the whole cell of 80 sites at 500 eV, without the cores' correlation, at the one k-point (½, ½, 0).", "known_error": "It missed 5 measured barriers in oxides by 0.47 eV on average (at worst 1.16 too low). Other k-points moved its change by up to 0.05 eV in five hops in Si and Ge.", "barrier_eV": 0.73, "each_run_with_its_scf": ["19.3 minutes on 32 vCPUs, with 22 GiB", "20.8 minutes on 32 vCPUs, with 22 GiB"]}, {"method": "CCSD(T) embedded in RPA+", "program": "dft", "how": "The value in RPA+ on HSE06's orbitals, plus the change when coupled cluster with singles, doubles and perturbative triples replaces it for 50 electrons on and around 1 Zn and 5 O, in the same cell and at the same k-point. It keeps about 8 to 11 virtual natural orbitals for each occupied one, with an MP2 correction for more. The rest of the crystal stays in RPA+.", "known_error": "It missed 5 measured barriers in oxides by 0.46 eV on average (at worst 1.13 too low). A larger region or more virtual orbitals moved it by up to 0.03 eV in five simple closed-shell hops.", "barrier_eV": 0.78, "each_run_with_its_scf_and_rpa": ["54.0 minutes on 32 vCPUs, with 32 GiB", "39.1 minutes on 32 vCPUs, with 32 GiB"]}], "warnings_in_those_runs": {"correlation_precision": "With these settings, the correlated method runs partly below double precision."}, "structures": {"about": "r²SCAN's places in the smaller cell, in Å, of the atoms near the change, at the minimum and then at the saddle, where like atoms are paired by nearness. The saddle needn't lie beside the minimum, so the arrows needn't show a single hop, and an atom's periodic image may be nearer to the guest than the place that is shown. A star marks CCSD(T)'s region.", "unit_cell_ang": [[10.609, 0.0, 0.0], [0.0, 10.609, 0.0], [0.0, 0.0, 10.609]], "supercell_ang": [[0.0, 10.609, 0.0], [10.609, 0.0, 0.0], [0.0, 0.0, -10.609]], "atoms": ["Zn* 0.00 0.00 0.00 → 0.76 -1.07 -0.96", "O* 1.14 -1.13 1.03 → 1.13 -1.24 0.92", "O* 1.14 1.13 -1.03 → 1.14 0.89 -1.09", "O* -1.08 -1.16 -1.30 → -1.11 -1.32 -1.42", "O* -1.08 1.17 1.30 → -1.25 1.27 1.47", "O* 1.24 -3.70 -1.34 → 1.15 -3.53 -1.29", "Y -0.28 -2.84 0.09 → -0.50 -3.02 0.28", "Y -0.26 0.39 -2.81 → -0.35 0.46 -2.86", "Y -2.70 0.01 0.00 → -2.53 0.01 0.01", "Y 2.93 0.00 0.00 → 2.97 0.07 0.09", "O -1.74 -1.58 1.40 → -1.76 -1.61 1.42", "O -1.74 1.59 -1.41 → -1.72 1.59 -1.43", "O 0.79 -1.27 -3.83 → 0.80 -1.25 -3.77", "Y -0.26 -0.37 2.81 → -0.24 -0.34 2.67", "Y -0.28 2.84 -0.09 → -0.25 2.65 -0.01", "O 3.61 -1.61 -1.38 → 3.56 -1.59 -1.35", "Y 2.41 -2.65 -2.98 → 2.44 -2.66 -3.01"]}, "run_times": ["r²SCAN single point, in the DFT code, 2 runs (81 atoms): 11 s each on 16 vCPUs (AMD EPYC).", "HSE06 single point, in the DFT code, 2 runs (81 atoms): 47 to 48 s each on 16 vCPUs (AMD EPYC).", "RPA+ single point on r²SCAN's orbitals, in the DFT code, 2 runs (81 atoms): 994 to 1,048 s each on 32 vCPUs (AMD EPYC).", "RPA+ single point on HSE06's orbitals, in the DFT code, 2 runs (81 atoms): 1,161 to 1,252 s each on 32 vCPUs (AMD EPYC).", "CCSD(T) within RPA+ single point on HSE06's orbitals, in the DFT code, 2 runs (81 atoms): 2,349 to 3,244 s each on 32 vCPUs (AMD EPYC)."]}